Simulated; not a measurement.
{"subject": "Diffusion of one Ta adatom on Cu(111) under 1.5% of biaxial tension", "series": ["Adatoms on Cu(111) under 1.5% of biaxial tension, in which the adatom changes", "Ta adatoms on Cu(111), under strain, in which the biaxial strain changes"], "substrate": "The cell has Cu₆₄ and one adatom, in 10.22 × 10.22 Å at 60°, and is 21.7 Å high. It was cut from the fcc crystal (a = 3.561 Å in r²SCAN+rVV10), with close-packed rows along x, and its lowest 32 atoms are held. The clean slab was relaxed in each semilocal method, also from one random shake, which found nothing lower by over 0.02 eV. No other reconstruction was tried, whatever the real face does.", "method": {"r²SCAN+rVV10": "Plane-wave PAW in the DFT code, with a cutoff of 450 eV (the middle of a smooth one), 3 × 3 k-points centred on Γ, Gaussian smearing of 0.15 eV extrapolated to zero, and a dipole correction. Spin is collinear, with a free moment. Each site and saddle is converged to 0.03 eV/Å on DFT's own forces, and each saddle's DFT curvature along its path is negative or nearly zero, unless a doubt says otherwise. Forces had an SCF tolerance of 1e-6 eV an atom, which is looser than the default. Each energy had the default, and the program's search for lower electronic states.", "PBEsol": "Converged in the same way at its own lattice constant (+0.1%), with a cutoff of 420 eV. Its points began at r²SCAN+rVV10's, and it had no search of its own for other sites or paths.", "RPBE": "Converged in the same way at its own lattice constant (+3.2%), with a cutoff of 420 eV. Its points began at r²SCAN+rVV10's, and it had no search of its own for other sites or paths.", "search": "The learned potential PET-MAD-S v1.6.0 and then PET-OMat-S v1.0.0, corrected to this case's 16 r²SCAN+rVV10 points, proposed the structures. From 6 unlike places it found 2 sites and traced 2 paths between sites, and 6 exchanges with one surface atom, of which DFT followed the lowest if it came within about 0.6 eV of the hops. Every energy here is DFT's, but which sites a saddle joins, and the stability of each point in other directions, rest on that corrected potential. An exchange that DFT didn't follow can still end far below the adatom's lowest site.", "left_out": "The energies have no zero-point or thermal part, and no spin–orbit coupling. The cell is neutral, and the surface has no defects but those named."}, "known_errors": ["No measurement on a strained, capped, alloyed or partly covered metal was compared. Against 87 measured barriers on flat faces, mostly of metals, r²SCAN+rVV10's median error is 26% (0.08 eV), more often too high than too low, which misses our mark of 20%. Between cases that share an adatom or a substrate and differ by over 0.1 eV, it has the right order in 169 of 186 pairs, with a mean error of 47% of the mean difference. The measurements have errors too, and those of different laboratories sometimes differ severalfold. On the 67 that all three have, the median errors are 25% in r²SCAN+rVV10, 26% in PBEsol and 19% in RPBE.", "Against 26 measured adsorption energies of metal atoms, nearly all on metals, r²SCAN+rVV10's median error is 26% (0.53 eV; always guessing the measured median gives 15%), and it binds too strongly in 21. That misses our mark of 10%.", "A harder search from other starts, begun on another potential, was made for 24 random cases of this sort. It changed none of 31 barriers by over 0.03 eV, and 2 more had a value in only one of the searches. Rearranged structures are only met by chance, and it met one over 0.1 eV below the usual search's lowest in 1 of those cases. In one its lowest site was 1.6 eV (20%) higher.", "In 15 random cases on flat metals, two more layers with a finer k-mesh and more vacuum changed barriers by a mean of 0.01 eV (2% of their mean size) and at most 0.03 eV, and adsorption energies by a mean of 0.04 eV (1% or less of their mean size) and at most 0.14 eV. In 1 case the larger cell gave no barrier. In one more the two cells' lowest sites were unlike structures, 2.8 eV apart.", "In 11 random cases on flat metals, a wider cell changed barriers by a mean of 0.01 eV (3% of their mean size) and at most 0.07 eV, and adsorption energies by a mean of 0.04 eV (1% of their mean size) and at most 0.11 eV. In one more the two cells' lowest sites were unlike structures, 1.1 eV apart."], "meanings": "An adsorption energy is from the clean slab and the free atom, and is negative where the atom binds. A barrier for hopping is the highest saddle on the lowest route that was found from the adatom's lowest site to a copy of it, less that site's energy. A structure counts as rearranged, and not as a site, if an atom of the slab has left its place, or if the adatom lies over 2 Å below where it would touch the slab from above (by covalent radii).", "energies_eV": {"barrier for hopping, in the easiest direction": {"r²SCAN+rVV10": 0.032, "PBEsol": 0.053, "RPBE": 0.044}, "adsorption energy": {"r²SCAN+rVV10": -4.116, "PBEsol": -4.619, "RPBE": -3.345}}, "agreement_between_methods": ["The barrier for hopping spans 0.021 eV among these 3 methods, or 49% of their mean size.", "The adsorption energy spans 1.274 eV among these 3 methods, or 32% of their mean size.", "They agree on the sign of each energy that more than one of them gives."], "rates_per_second": {"about": "At 25, 100, 250 and 400 °C, for crossing one copy of that saddle from the site that its barrier counts from, by transition-state theory with no tunnelling or recrossing. The prefactors haven't been checked against measurements, and an error of 0.1 eV in a barrier changes a rate 49-fold at 25 °C and 5.6-fold at 400 °C.", "hopping, in the easiest direction": {"prefactor": "6.2e12, 7.8e12, 1.1e13, 1.4e13 (assumed to be kT/h, so these rates may be tenfold off or more)", "note": "The barrier is under 3 kT from 25 °C in r²SCAN+rVV10, PBEsol and RPBE. The motion is then no longer by separate hops, and the rate is only a scale.", "r²SCAN+rVV10": "1.8e12, 2.9e12, 5.4e12, 8.1e12", "PBEsol": "7.9e11, 1.5e12, 3.4e12, 5.6e12", "RPBE": "1.1e12, 2.0e12, 4.1e12, 6.6e12", "fastest_over_slowest": "2.3, 1.9, 1.6, 1.4"}}, "routes_in_r²SCAN+rVV10": {"barrier for hopping, in the easiest direction": "Routes of this height span the whole plane. On the corrected potential one of them has 3 moves, of 0.6, 0.6 and 1.5 Å, and advances by (2.6, 0.0) Å."}, "sites_and_saddles_in_r²SCAN+rVV10": {"lowest site": {"place": "an hcp hollow (above an atom of the second layer)", "nearest_neighbours_A": "1 Cu at 2.42, 2 Cu at 2.43", "height_over_the_clean_slab's_outermost_atom_A": 1.79, "most_displaced_atom_of_the_slab": "Cu, by 0.13 Å", "adatom's_Bader_charge_e": 0.65, "adatom's_Hirshfeld_moment_muB": 2.0, "cell's_moment_muB": 2.88, "change_in_the_work_function_eV": -0.78, "atoms_around_the_adatom_A": "Ta 0.00 0.00 0.00; Cu 1.38 0.80 -1.83; Cu -0.01 -1.60 -1.82; Cu -1.39 0.80 -1.82; Cu 2.51 -1.45 -1.73; Cu -0.01 2.91 -1.73; Cu -2.53 -1.45 -1.73; Cu -0.01 0.00 -3.80"}, "saddle of the hop": {"energy_over_the_lowest_site_eV": 0.032, "place": "an fcc hollow (above no atom of the second layer)", "nearest_neighbours_A": "1 Cu at 2.43, 2 Cu at 2.44", "height_over_the_clean_slab's_outermost_atom_A": 1.83, "most_displaced_atom_of_the_slab": "Cu, by 0.11 Å", "adatom's_Bader_charge_e": 0.63, "adatom's_Hirshfeld_moment_muB": 2.08, "cell's_moment_muB": 2.93, "change_in_the_work_function_eV": -0.82, "adatom's_rough_share_of_the_motion_along_the_path": 0.67, "atoms_around_the_adatom_A": "Ta 0.00 0.00 0.00; Cu 0.02 1.55 -1.87; Cu -1.34 -0.81 -1.87; Cu 1.36 -0.80 -1.86; Cu -2.50 1.43 -1.75; Cu 2.54 1.43 -1.76; Cu 0.01 -2.94 -1.76; Cu -1.26 0.71 -3.85; Cu 1.29 0.71 -3.85; Cu 0.01 -1.50 -3.85"}, "other site 1": {"energy_over_the_lowest_site_eV": 0.011, "place": "a bridge", "nearest_neighbours_A": "2 Cu at 2.38, 1 Cu at 2.62, 1 Cu at 2.75", "height_over_the_clean_slab's_outermost_atom_A": 1.77, "most_displaced_atom_of_the_slab": "Cu, by 0.21 Å", "adatom's_Bader_charge_e": 0.66, "adatom's_Hirshfeld_moment_muB": 1.8, "cell's_moment_muB": 2.66, "change_in_the_work_function_eV": -0.86, "atoms_around_the_adatom_A": "Ta 0.00 0.00 0.00; Cu -0.85 1.20 -1.87; Cu 0.62 -1.33 -1.87; Cu 1.76 1.01 -1.66; Cu -1.91 -1.11 -1.64; Cu 0.54 3.27 -1.75; Cu 3.10 -1.17 -1.75; Cu 0.53 0.30 -3.78; Cu -3.32 1.05 -1.75; Cu -0.75 -3.40 -1.75"}}, "clean_surface": {"work_function_eV": {"r²SCAN+rVV10": 4.88, "PBEsol": 4.89, "RPBE": 4.53}, "top_layer's_d_band_centre_from_the_Fermi_level_eV": {"r²SCAN+rVV10": {"Cu": -2.57}}}, "free_atom": {"moment_muB": {"r²SCAN+rVV10": 3.0, "PBEsol": 3.0, "RPBE": 3.0}}, "run_times": ["r²SCAN+rVV10 relaxation of a bulk metal in the DFT code (1 atoms): 8 s on 8 vCPUs (AMD EPYC).", "r²SCAN+rVV10 relaxation of a clean slab (64 atoms): 277 s on 16 vCPUs (AMD EPYC).", "search for sites and paths on the learned potential PET-MAD-S v1.6.0 (65 atoms): 109 s on 8 vCPUs (Intel Xeon).", "r²SCAN+rVV10 single points that steer the search in the DFT code, 3 runs (65 atoms): 77 to 314 s each on 16 vCPUs (AMD EPYC, Intel Xeon).", "search for sites and paths on the learned potential PET-OMat-S v1.0.0, corrected to the DFT points so far, 3 runs (65 atoms): 204 to 350 s each on 8 vCPUs (AMD EPYC).", "r²SCAN+rVV10 points that settle a minimum, and its search for lower states, in the DFT code, 3 runs (65 atoms): 501 to 1,142 s each on 16 vCPUs (Intel Xeon).", "r²SCAN+rVV10 points that settle a saddle, and its search for lower states, in the DFT code, 2 runs (65 atoms): 1,096 to 1,527 s each on 16 vCPUs (AMD EPYC, Intel Xeon).", "r²SCAN+rVV10 single point of a clean slab, with the search for lower states, in the DFT code (64 atoms): 398 s on 16 vCPUs (AMD EPYC).", "r²SCAN+rVV10 states of a free atom in the DFT code (1 atoms): 49 s on 8 vCPUs (AMD EPYC).", "r²SCAN+rVV10 single points for the adatom's vibrations in the DFT code, 2 runs (65 atoms): 747 to 848 s each on 16 vCPUs (AMD EPYC 9755, Intel Xeon).", "PBEsol relaxation of a bulk metal in the DFT code (1 atoms): 7 s on 8 vCPUs (AMD EPYC).", "PBEsol relaxation of a clean slab, 2 runs (64 atoms): 25 to 278 s each on 16 vCPUs (AMD EPYC).", "PBEsol single point of a clean slab, with the search for lower states, in the DFT code (64 atoms): 299 s on 16 vCPUs (AMD EPYC).", "PBEsol states of a free atom in the DFT code (1 atoms): 16 s on 8 vCPUs (AMD EPYC).", "PBEsol points that settle a minimum, and its search for lower states, in the DFT code, 2 runs (65 atoms): 200 to 893 s each on 16 vCPUs (AMD EPYC, Intel Xeon).", "PBEsol points that settle a saddle, and its search for lower states, in the DFT code, 2 runs (65 atoms): 794 to 909 s each on 16 vCPUs (Intel Xeon).", "RPBE relaxation of a bulk metal in the DFT code (1 atoms): 6 s on 8 vCPUs (AMD EPYC).", "RPBE relaxation of a clean slab, 2 runs (64 atoms): 23 to 258 s each on 16 vCPUs (AMD EPYC).", "RPBE single point of a clean slab, with the search for lower states, in the DFT code (64 atoms): 257 s on 16 vCPUs (AMD EPYC).", "RPBE states of a free atom in the DFT code (1 atoms): 17 s on 8 vCPUs (AMD EPYC).", "RPBE points that settle a minimum, and its search for lower states, in the DFT code, 2 runs (65 atoms): 296 to 460 s each on 16 vCPUs (AMD EPYC).", "RPBE points that settle a saddle, and its search for lower states, in the DFT code, 2 runs (65 atoms): 215 to 999 s each on 16 vCPUs (AMD EPYC, Intel Xeon)."]}